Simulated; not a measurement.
{"formula": "Sr2AuGe", "space_group": "P4/mmm", "property": "plasma frequency and Fermi velocity", "method": {"name": "r²SCAN", "program": "The DFT code and BoltzTraP2 26.3.1", "known_error": "In our tests on 28 metals, its plasma frequencies missed the measured ones by 13% in the median and were mostly too high, most of all in the magnets Fe and FeSn, at 1.7 and 2.6 times the measured."}, "notes": ["BoltzTraP2 interpolated the bands from 441 irreducible k-points. The sums over the Fermi surface are at 300 K, without spin–orbit coupling. The plasma frequency is Drude's, unscreened. All electrons are taken to have one mean free path λ, which isn't calculated. Correlations that make electrons heavier are left out."], "values": {"plasma_frequency_eV": 4.0, "rms_fermi_velocity_1e5_m_per_s": 5.9, "resistivity_times_mean_free_path_1e-16_ohm_m2": 20.4, "lowest_plasma_frequency_eV": 3.06, "highest_plasma_frequency_eV": 5.4, "resistivity_times_mean_free_path_along_best_axis_1e-16_ohm_m2": 13.4, "resistivity_times_mean_free_path_along_worst_axis_1e-16_ohm_m2": 27.5}, "structure": {"cell": {"a": 5.526, "c": 3.66}, "sites": [["Sr", "2e", 0, 0.5, 0.5], ["Au", "1a", 0, 0, 0], ["Ge", "1c", 0.5, 0.5, 0]], "relaxed_in": "r²SCAN", "starting_structure": "a calculated one from the Alexandria database"}, "ground_state": {"method": "r²SCAN", "program": "dft", "energy_above_hull_meV_per_atom": 106, "magnetic_order": "none"}, "notes_on_the_results": {"notes": ["The plasma frequency is 3.06 eV in the ab plane and 5.40 along c, with a root mean square of 4.00. On their own k-mesh, these sums have 0.49 states per eV and atom at the Fermi level.", "The resistivity times λ is 27.5 × 10⁻¹⁶ Ω m² in the ab plane and 13.4 along c, with a harmonic mean of 20.4."]}, "run_times": {"this_property": ["r²SCAN single point with band energies, 5 runs (4 atoms, 384 k-points): from 13 s (bands at 80 k-points) to 25 s (bands at 320 k-points) on 4 vCPUs (Intel Xeon), summing to 99 s.", "BoltzTraP2, band interpolation and Boltzmann transport, 3 runs (4 atoms, 4 bands): from 5 s (80 irreducible k-points) to 5 s (441 irreducible k-points) on 4 vCPUs (AMD EPYC), summing to 15 s.", "Together these used 7.6 vCPU-minutes."]}}